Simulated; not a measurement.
{"material": "amorphous SiO₂/largely crystalline HfO₂ with an oxide layer of 75% Ta and 25% V", "family": "dipole layers between amorphous silica and largely crystalline hafnia", "design": {"dopant": "Ta", "codopant": "V", "share": 25}, "added_cations_1e14_per_cm2": {"Ta": 5.44, "V": 1.81}, "method": "Learned potentials made this structure. NEP89 quenched the two films, and PET-MAD relaxed them, and then, with every mass set to 25 u, melted the middle of the stack at 5000 K, held it at 3200 K for 4.5 ps, cooled it to 1400 K in 9 ps and then to 100 K, and relaxed it. r²SCAN at 500 eV (PAW, Γ point, dipole correction) then relaxed it for up to 12 steps, towards 0.12 eV/Å. Atoms tagged 0 stayed where the potentials put them, and those tagged 2 moved as one body. The undoped stacks' and crystalline oxides' values were calculated beforehand in the DFT code, with the same PAW files. A threshold shift is the vacuum step of a blank, which is the same stack with a layer of HfO₂, less this stack's.", "check_against_measurements": "This method missed its check: for six elements, differences between mean shifts were 0.32 V off, where 0.25 was allowed and predicting no change gives 0.44. That supports a large change's direction, and not its size. The other quantities are unchecked. No measured shift was compared for V.", "limits": "There is no silicon channel, gate metal or fixed charge, and the layer was put at the interface by hand. The potentials have no explicit long-range electrostatics. PET-MAD's energies favour large dipoles more than r²SCAN's do, so it probably exaggerates differences between layers. The slab's free faces can set its gap. The melt's height is fixed by an assumed volume for each oxide, which the added thickness mostly repeats.", "note": "This is one small glass. Its step scatters from glass to glass by 0.6 to 1.2 V, depending on the layer, so only the mean of many is a prediction. A state's shares are as the DFT code divides it among the atoms, and another division would give other shares.", "zero_of_the_shifts": "The blank only adds HfO₂ to HfO₂, which should shift nothing, yet its vacuum step lies 0.26 ± 0.05 V from that of the stack with no layer, for an unknown cause. So the zero of these shifts is unsure by about that much, and those from the blank were mostly more negative than the measured ones. This layer's mean shift is negative from the blank and positive from the stack with no layer, so the calculation doesn't show which way it moves a threshold.", "threshold_shift_of_all_cells_V": {"mean": -0.199, "standard_error": 0.051, "cells": 126, "mean_from_the_stack_with_no_layer": 0.058}, "r2SCAN": {"vacuum_step_hafnia_less_silica_eV": -1.328, "slab_gap_eV": 2.2, "highest_filled_state_shares": {"Si": 0.0, "O": 0.95, "Hf": 0.05, "Ta": 0.0, "V": 0.0}, "lowest_empty_state_shares": {"Si": 0.0, "O": 0.29, "Hf": 0.02, "Ta": 0.02, "V": 0.67}, "threshold_shift_V": -0.365, "largest_force_left_eV_per_angstrom": 0.302, "dopants": {"Ta": {"effective_coordination_number": 4.84, "oxygen_bond_angstrom": 1.926, "share_of_its_oxygens_on_Si": 0.34, "share_of_its_oxygens_on_Hf": 0.48}, "V": {"effective_coordination_number": 3.7, "oxygen_bond_angstrom": 1.713, "share_of_its_oxygens_on_Si": 0.25, "share_of_its_oxygens_on_Hf": 0.38}}, "Si_O_Si_bridges": 41, "oxygens_on_one_Si": 14, "O_O_bonds": 0}, "structure_from_the_learned_potentials": {"cell_angstrom": [10.5, 10.5, 30.0], "elements": "Si O O O O O Si O O O O O Si Si O Si O O O Si O O O Si O Si Si Si O O Si Si O Si Si Si O O O Si Si O Si O O Si O O O O O Si O Si O O O O Si O Si O Si O O O O O O O O O O O O O O O Hf Hf O O O O O Hf Hf Hf Hf O O O O O O O Hf O Hf Hf O Hf O Hf Hf O O O O O Hf O O O O O O Hf O O O Hf O O Hf Hf O Hf O O Hf O Hf Hf O Hf O O O O O O Hf Hf O Ta O Ta O O O O O V O O V O Ta O Ta Ta O Ta O O O O O O O O", "tags": "1101111100111111100001001000011101100010000010000010101010100010111001111112221212212121112122112122222122211121121221121211111222122122111222111111111111111111111111111111", "positions_angstrom": [[0.887, 2.086, 11.536], [2.644, 8.189, 14.702], [5.498, 1.942, 7.844], [4.97, 8.428, 11.984], [8.475, 7.89, 13.502], [3.636, 7.466, 10.079], [2.413, 6.666, 9.474], [2.485, 8.452, 17.305], [8.62, 5.064, 6.745], [3.021, 6.167, 8.051], [2.109, 1.034, 11.562], [7.108, 1.988, 12.259], [4.666, 8.617, 10.431], [6.178, 0.831, 12.906], [3.821, 4.836, 12.327], [7.277, 3.522, 12.729], [5.972, 8.581, 9.453], [2.45, 4.68, 5.842], [6.457, 4.384, 8.074], [3.416, 8.642, 6.306], [3.221, 0.674, 7.484], [8.237, 5.844, 9.295], [1.993, 8.897, 7.102], [6.089, 3.212, 7.022], [7.758, 4.396, 11.48], [8.752, 9.887, 7.367], [2.376, 6.126, 6.536], [6.188, 8.374, 7.857], [5.011, 3.895, 6.019], [3.914, 1.974, 9.977], [2.229, 4.981, 12.033], [3.645, 0.859, 11.118], [9.232, 0.253, 6.067], [8.177, 5.861, 10.901], [1.421, 7.254, 14.141], [0.744, 7.982, 7.628], [3.233, 3.182, 7.837], [9.786, 8.64, 7.539], [1.09, 7.564, 9.16], [7.53, 5.58, 7.861], [8.826, 3.444, 6.646], [0.48, 1.343, 7.685], [0.002, 1.269, 6.125], [3.533, 9.895, 5.275], [1.998, 5.551, 10.546], [3.462, 3.5, 6.238], [7.404, 2.807, 6.175], [4.726, 8.61, 7.239], [8.807, 0.345, 8.686], [3.287, 2.171, 5.331], [3.931, 4.808, 14.965], [3.953, 1.818, 8.386], [6.894, 9.073, 17.427], [2.821, 0.724, 5.878], [1.431, 3.558, 11.972], [9.991, 2.781, 5.718], [4.644, 0.995, 12.379], [9.069, 2.975, 8.188], [4.786, 5.099, 13.612], [6.768, 6.92, 7.439], [9.789, 1.638, 8.745], [0.836, 6.633, 6.698], [2.577, 9.25, 15.941], [7.237, 9.408, 7.193], [3.879, 10.014, 10.275], [10.475, 1.964, 10.198], [1.147, 1.227, 20.637], [3.229, 7.18, 5.625], [1.272, 0.677, 5.364], [7.115, 6.936, 11.491], [6.548, 8.698, 14.916], [9.631, 6.292, 11.492], [3.423, 0.108, 19.091], [8.784, 1.593, 20.896], [8.762, 10.439, 18.875], [10.017, 5.355, 24.675], [1.96, 5.36, 24.715], [7.528, 3.612, 22.907], [2.367, 1.95, 19.369], [0.812, 0.105, 24.295], [0.7, 8.252, 13.074], [10.054, 3.604, 22.718], [1.961, 8.854, 24.715], [3.552, 7.036, 19.238], [4.761, 5.366, 24.656], [10.134, 0.037, 20.603], [3.392, 8.859, 23.18], [7.802, 1.813, 19.132], [2.328, 5.349, 19.518], [6.503, 7.086, 19.143], [4.763, 1.866, 24.658], [8.847, 5.688, 20.944], [10.054, 7.106, 22.719], [4.803, 7.111, 22.698], [1.154, 3.648, 19.35], [0.531, 6.817, 15.43], [8.645, 5.362, 23.203], [3.608, 8.84, 21.035], [8.644, 1.862, 23.202], [0.812, 7.107, 24.297], [7.53, 7.114, 22.907], [6.053, 0.114, 24.29], [4.762, 8.864, 24.654], [2.34, 8.745, 19.278], [0.813, 3.606, 24.297], [2.274, 0.106, 22.897], [4.802, 3.61, 22.702], [3.695, 1.966, 21.046], [0.864, 8.708, 20.801], [3.725, 5.255, 21.033], [6.054, 3.613, 24.29], [4.302, 2.464, 16.444], [6.067, 9.114, 20.525], [7.202, 5.364, 24.72], [1.386, 1.742, 17.535], [2.276, 3.61, 22.9], [10.017, 8.862, 24.674], [7.626, 8.792, 19.354], [8.111, 6.87, 16.435], [1.964, 1.856, 24.714], [9.47, 9.007, 16.627], [6.054, 7.114, 24.287], [6.191, 5.324, 20.78], [0.952, 6.972, 18.852], [5.021, 7.06, 20.59], [10.138, 7.01, 17.165], [6.075, 1.621, 20.292], [3.393, 1.859, 23.183], [7.204, 1.866, 24.725], [7.526, 0.116, 22.908], [5.189, 3.576, 20.548], [7.202, 8.865, 24.72], [3.392, 5.361, 23.182], [4.74, 0.133, 20.652], [2.273, 7.109, 22.895], [8.644, 8.865, 23.201], [8.839, 8.802, 21.07], [7.048, 3.659, 19.122], [6.134, 1.129, 14.547], [4.801, 0.112, 22.701], [10.022, 1.856, 24.671], [10.052, 0.102, 22.716], [0.352, 3.62, 17.5], [7.726, 5.521, 19.308], [0.416, 3.377, 15.43], [10.433, 0.356, 17.153], [9.328, 0.959, 15.487], [9.798, 2.359, 14.404], [6.494, 1.135, 17.569], [5.53, 6.517, 13.737], [1.741, 5.923, 13.263], [1.259, 10.239, 15.887], [1.065, 5.77, 21.011], [7.745, 8.47, 16.115], [9.042, 7.343, 19.017], [8.425, 3.513, 13.908], [9.686, 7.926, 12.242], [3.968, 10.142, 15.96], [10.305, 7.067, 20.654], [5.937, 3.971, 13.476], [5.298, 0.945, 16.195], [6.526, 8.001, 13.003], [10.459, 1.658, 12.817], [3.956, 4.353, 16.8], [9.391, 9.055, 11.178], [9.449, 2.141, 17.822], [3.803, 3.607, 18.986], [5.34, 5.238, 17.393], [0.673, 9.959, 18.639], [2.179, 4.916, 17.356], [6.858, 9.928, 12.654], [9.529, 5.114, 17.81]]}, "structure_after_r2SCAN": {"cell_angstrom": [10.5, 10.5, 30.0], "elements": "Si O O O O O Si O O O O O Si Si O Si O O O Si O O O Si O Si Si Si O O Si Si O Si Si Si O O O Si Si O Si O O Si O O O O O Si O Si O O O O Si O Si O Si O O O O O O O O O O O O O O O Hf Hf O O O O O Hf Hf Hf Hf O O O O O O O Hf O Hf Hf O Hf O Hf Hf O O O O O Hf O O O O O O Hf O O O Hf O O Hf Hf O Hf O O Hf O Hf Hf O Hf O O O O O O Hf Hf O Ta O Ta O O O O O V O O V O Ta O Ta Ta O Ta O O O O O O O O", "tags": "1101111100111111100001001000011101100010000010000010101010100010111001111112221212212121112122112122222122211121121221121211111222122122111222111111111111111111111111111111", "positions_angstrom": [[0.937, 1.834, 11.468], [2.72, 7.506, 14.643], [5.498, 1.942, 7.844], [4.91, 8.324, 11.995], [8.343, 7.738, 13.76], [3.616, 7.27, 10.178], [2.376, 6.566, 9.482], [2.657, 7.852, 17.222], [8.62, 5.064, 6.745], [3.021, 6.167, 8.051], [2.068, 0.691, 11.4], [6.979, 1.869, 11.918], [4.652, 8.448, 10.417], [6.183, 0.675, 12.677], [3.835, 4.782, 12.287], [7.304, 3.321, 12.575], [5.979, 8.426, 9.47], [2.45, 4.68, 5.842], [6.457, 4.384, 8.074], [3.416, 8.642, 6.306], [3.221, 0.674, 7.484], [8.217, 5.851, 9.314], [1.993, 8.897, 7.102], [6.089, 3.212, 7.022], [7.906, 4.282, 11.437], [8.752, 9.887, 7.367], [2.376, 6.126, 6.536], [6.188, 8.374, 7.857], [5.011, 3.895, 6.019], [3.884, 1.864, 9.975], [2.256, 4.729, 11.92], [3.622, 0.642, 11.001], [9.232, 0.253, 6.067], [8.193, 5.798, 10.921], [1.375, 6.736, 14.162], [0.744, 7.982, 7.628], [3.233, 3.182, 7.837], [9.786, 8.64, 7.539], [1.094, 7.523, 9.161], [7.53, 5.58, 7.861], [8.826, 3.444, 6.646], [0.48, 1.343, 7.685], [0.002, 1.269, 6.125], [3.533, 9.895, 5.275], [1.95, 5.362, 10.464], [3.462, 3.5, 6.238], [7.404, 2.807, 6.175], [4.726, 8.61, 7.239], [8.807, 0.345, 8.686], [3.287, 2.171, 5.331], [4.026, 4.387, 14.914], [3.953, 1.818, 8.386], [6.876, 8.255, 17.338], [2.821, 0.724, 5.878], [1.63, 3.236, 11.849], [9.991, 2.781, 5.718], [4.606, 0.748, 12.268], [9.069, 2.975, 8.188], [4.808, 4.931, 13.589], [6.768, 6.92, 7.439], [9.789, 1.638, 8.745], [0.836, 6.633, 6.698], [2.69, 8.613, 15.841], [7.237, 9.408, 7.193], [3.901, 9.84, 10.116], [10.46, 1.903, 10.19], [1.014, 0.431, 20.474], [3.229, 7.18, 5.625], [1.272, 0.677, 5.364], [7.132, 6.83, 11.608], [6.43, 8.793, 14.937], [9.624, 6.28, 11.53], [3.286, -0.668, 19.022], [8.671, 0.825, 20.817], [8.569, 9.624, 18.901], [9.891, 4.54, 24.567], [1.834, 4.546, 24.606], [7.402, 2.798, 22.798], [2.294, 1.17, 19.266], [0.686, -0.71, 24.187], [0.611, 7.917, 13.321], [9.929, 2.789, 22.609], [1.836, 8.039, 24.606], [3.429, 6.247, 19.122], [4.636, 4.552, 24.548], [9.998, -0.75, 20.504], [3.267, 8.044, 23.071], [7.735, 1.006, 19.018], [2.261, 4.559, 19.379], [6.34, 6.297, 19.036], [4.638, 1.051, 24.549], [8.716, 4.898, 20.803], [9.928, 6.292, 22.61], [4.677, 6.296, 22.589], [1.066, 2.873, 19.244], [0.539, 6.204, 15.438], [8.519, 4.547, 23.094], [3.455, 8.03, 20.921], [8.519, 1.048, 23.094], [0.687, 6.292, 24.188], [7.404, 6.299, 22.798], [5.927, -0.7, 24.181], [4.636, 8.049, 24.545], [2.23, 7.973, 19.147], [0.688, 2.791, 24.188], [2.148, -0.708, 22.788], [4.676, 2.795, 22.593], [3.594, 1.157, 20.949], [0.714, 7.926, 20.655], [3.604, 4.443, 20.92], [5.929, 2.798, 24.181], [4.441, 1.766, 16.234], [5.916, 8.272, 20.474], [7.076, 4.549, 24.611], [1.39, 1.021, 17.369], [2.151, 2.795, 22.791], [9.892, 8.048, 24.566], [7.478, 7.982, 19.3], [8.027, 6.283, 16.092], [1.838, 1.041, 24.606], [9.384, 8.371, 16.51], [5.929, 6.299, 24.178], [6.056, 4.527, 20.669], [0.835, 6.232, 18.658], [4.88, 6.266, 20.489], [9.957, 6.241, 17.058], [5.956, 0.75, 20.085], [3.268, 1.044, 23.074], [7.079, 1.051, 24.616], [7.401, -0.699, 22.799], [5.102, 2.742, 20.438], [7.076, 8.051, 24.612], [3.267, 4.547, 23.074], [4.618, -0.683, 20.552], [2.148, 6.294, 22.786], [8.519, 8.05, 23.092], [8.71, 7.96, 20.978], [6.95, 2.834, 19.099], [6.237, 0.991, 14.289], [4.675, -0.702, 22.592], [9.896, 1.041, 24.562], [9.927, -0.712, 22.607], [0.297, 2.872, 17.412], [7.538, 4.72, 19.199], [0.346, 2.782, 15.34], [10.493, -0.34, 16.94], [9.37, 0.323, 15.318], [9.71, 1.828, 14.307], [6.592, 0.383, 17.285], [5.456, 6.399, 13.812], [1.564, 5.506, 13.151], [1.296, 9.499, 15.738], [0.959, 5.003, 20.838], [7.737, 7.932, 15.941], [8.89, 6.544, 18.883], [8.376, 3.031, 13.787], [9.597, 7.79, 12.483], [3.975, 9.6, 15.722], [10.173, 6.277, 20.523], [6.018, 3.908, 13.302], [5.485, 0.229, 15.847], [6.423, 7.912, 13.061], [10.523, 1.358, 12.727], [4.008, 3.59, 16.652], [9.427, 9.048, 11.549], [9.44, 1.35, 17.752], [3.737, 2.788, 18.901], [5.397, 4.348, 17.411], [0.538, 9.191, 18.453], [2.195, 4.072, 17.239], [6.883, 9.761, 12.475], [9.406, 4.341, 17.609]]}, "run_times": ["melt and quench of 2 cells with the learned potential PET-MAD, 64 runs (172 atoms): 2,149 to 5,078 s each on 4 vCPUs (AMD EPYC, Intel Xeon).", "r²SCAN relaxation, 128 runs (172 atoms): 144 to 738 s each on 16 vCPUs (AMD EPYC, Intel Xeon).", "HSE06 single point, 4 runs (172 atoms): 580 to 1,245 s each on 16 vCPUs (AMD EPYC, Intel Xeon)."]}